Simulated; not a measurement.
{"step": "Rh(C2H4)2(Cp)* → Rh(C2H4)(Cp)* + C2H4*", "covered_by": "(Cp)*, 2 in the cell, or 1.3 a nm²", "abbreviations": {"Cp": "cyclopentadienyl, C5H5"}, "face": "Rh(111)", "about": "Part of a network of reactions for the thermal atomic layer deposition of Rh on itself. The slab was cut from the crystal at rev-vdW-DF2's lattice (a = 3.811 Å), and is 6.6 Å thick, with its lowest 50% of atoms held. In rev-vdW-DF2's tests of this slab with Cl, CO and an adatom, a finer k-mesh than the energies' moved an energy of adsorption by up to 0.01 eV (0.6%), a wider cell (where the site was the same) by 0.04 eV (2.1%), and more held layers by 0.06 eV (3.0%), where the percentages are of those energies' mean size. The clean slab has no moment in rev-vdW-DF2, but r²SCAN+rVV10 has a magnetic state that is 3 meV an atom lower, which isn't used.", "method": "Plane-wave PAW DFT in our DFT code. rev-vdW-DF2 made the structures and vibrations, from starts that learned potentials proposed, and r²SCAN+rVV10, optB88-vdW and RPBE are single points on those structures. optB88-vdW is close kin to rev-vdW-DF2, so their agreement shows little. RPBE has no dispersion, so it binds large fragments too weakly, to the slab and to each other. A star marks what is adsorbed. Energies are electronic, with no zero-point energy unless they say so. PET-MAD ran with D3 dispersion. The slab is Rh100, with its lowest 50 atoms held, in a cell of 1.57 nm² by 27.5 Å, with a dipole correction. Its k-mesh is 2×2 shifted for structures and 3×3 for energies, which are extrapolated from a Gaussian smearing of 0.2 eV. Each energy had a search for lower electronic states. rev-vdW-DF2's also tested for a magnet, and the other methods have spin only where it found one. In a bond or a structure the slab's atoms are marked (s) and the layer's (l), and z is from the slab's highest atom under the layer alone. Atoms count as bonded within 1.22 times the sum of their covalent radii plus 0.1 Å, and hollows of different stacking aren't told apart. Wavenumbers are with the slab held still, so by the reduced mass the stretch of a bond to one of its atoms is too low, by up to about half where that atom is much the lighter. The layer is held still too, so the stretch of a heavy atom's bond to one of its light atoms can be several times too low. The layer's copies are spectators, and whatever the equation names is added to them. Every structure has that same count, which stay whole on the slab but are arranged anew, and its energy is taken against the layer alone, as its own search arranged it, which needn't be the lowest way. What is added can squeeze the spectators into the rest of a small cell, which can cost more than on a wide face at this coverage. Only a metal atom that is added, bare or in a complex, may bond to spectators, and not if one of its ligands is their like. Any other bond to one counts as another species, and so as another step. Whether such a layer would form, or last at a process's temperature, isn't tested here. Each reactant and product is at its lowest found, in a cell of its own with the whole layer. But Rh(C2H4)2(Cp)* was sought by landing the free molecule, so a lower form may lie behind a barrier. A path may pass through such a form, and the values still count from the given one.", "the_layer_alone_in_rev-vdW-DF2": {"copies_by_their_bonds": {"C to 1 Rh (×5)": 2}}, "search": "The learned potential PET-MAD began 32 scans, tried tops in 64 further arrangements of the spectators, and refined the lowest. DFT tried 4 of its lowest paths, and a lower one may exist. Moves between sites, of the spectators too, are taken to be faster than the step.", "known_errors": ["Against 15 barriers of small molecules on Ru, Rh, Ir and NiAl, derived from measurements (three are those of functionals that match molecular beams, one of them RPBE), the mean absolute error was 0.41 eV (46% of the mean size) in rev-vdW-DF2, 0.50 (55%) in r²SCAN+rVV10, 0.35 (39%) in optB88-vdW and 0.16 (18%) in RPBE. On average rev-vdW-DF2 put the 7 from the gas 0.56 eV (77%) too low, the 5 splittings on the surface 0.29 eV (31%) too low and the 3 recombinations 0.28 eV (22%) too high. In rev-vdW-DF2, 29 differences between them of over 0.2 eV (0.87 on average) were 58% off, and 86% had the right sign. So rev-vdW-DF2 missed our pass mark (0.2 eV and 25%, with differences under 50% off and 85% right in sign). RPBE met it. Trends between faces are barely tested. No measured case had a halogen, a precursor or a large ligand, or was on Mo or a silicide.", "In all 26 whole reactions that were checked against tabulated enthalpies (of metal halides, carbonyls and RuO₄), all four methods put the way from the gaseous precursor to the film too far uphill, by a mean 1.6 to 1.9 eV a molecule (47% to 57% of the mean size). Their spread doesn't show this error, and how it's shared among the steps is unknown.", "That check is of clean faces. Among spectators only two values were checked, water's binding among O on Ru and CO's barrier to burning among O on Rh (with 0.44 of a layer, against the measured 0.5), and the mean absolute error was 0.18 eV (20% of the mean size) in rev-vdW-DF2, 0.33 (37%) in r²SCAN+rVV10, 0.18 (21%) in optB88-vdW and 0.27 (30%) in RPBE. These are too few for a pass.", "A lower arrangement may exist. A fragment that is no step's reactant has seldom had such a start.", "Of 161 random states and tops on covered faces, a search twice as long from another seed found one lower by over 0.1 eV for 29 (18%), by 1.12 eV at most, and only a higher one for 25. It found one for 1 of the 2 that had none.", "In 14 random cases with no spin in the narrower cells, VASP's r²SCAN+rVV10 gave the saddles' heights over their two ends within 0.008 eV of this program's on average (1.0% of their mean size), and 0.04 eV at worst."], "outcome": "The top is a saddle that was converged on DFT's forces, with a negative curvature along its mode. DFT relaxations from its two sides gave the structures before and after it. Those could stop at 0.05 eV/Å, so either may be a shelf and no true minimum.", "top_above_the_reactants_eV": {"covered": {"rev-vdW-DF2": 1.05, "r²SCAN+rVV10": 1.19, "optB88-vdW": 0.94, "RPBE": 0.91, "range": "0.28 eV, 27% of their mean size (0.25 eV without RPBE)"}, "clean": {"r²SCAN+rVV10": 1.58, "optB88-vdW": 1.51, "RPBE": 1.5}}, "top_above_the_free_molecule_eV": {"covered": {"rev-vdW-DF2": -0.03, "r²SCAN+rVV10": -0.25, "optB88-vdW": -0.16, "RPBE": 1.54, "range": "1.79 eV, 362% of their mean size (0.22 eV without RPBE)", "signs": "differ, but only by RPBE's"}, "clean": {"optB88-vdW": 0.13, "RPBE": 1.76}}, "rise_of_the_top_from_the_clean_face_eV": {"r²SCAN+rVV10": -0.06, "optB88-vdW": -0.28, "RPBE": -0.22, "signs": "agree"}, "rates": {"about": "By transition-state theory, at kT/h over the highest in free energy of the top and the two sides, with no tunnelling, diffusion or count of equivalent paths. Where two fragments meet, a constant is per site, and is to be multiplied by both coverages. The adsorbate's atoms vibrate harmonically on a rigid slab, with imaginary modes and those under 50 cm⁻¹ raised to that, which understates the entropy of what is loosely bound. They leave out the layer's own vibrations and the entropy of its arrangements. The products apart have no energy here, so no rise to them is counted.", "°C": [200, 300, 400], "forward": {"rev-vdW-DF2_zero_point_change_to_the_top_eV": -0.08, "rev-vdW-DF2_prefactor_over_the_top_at_300_°C_per_s": "3.2e+14", "log10_rate_constant_per_s": {"rev-vdW-DF2": [4.1, 6.0, 7.3], "r²SCAN+rVV10": [2.6, 4.7, 6.3], "optB88-vdW": [5.2, 7.0, 8.2], "RPBE": [5.5, 7.2, 8.4], "range": [2.9, 2.5, 2.1], "range_without_RPBE": [2.6, 2.3, 1.9]}}, "from_the_gas": {"about": "Of an ideal gas that is trapped at every collision, and then either leaves or takes this step, on 15 sites a nm². It assumes a free way to where the path begins, which may be a ready hole in the layer, so the real chance may be orders of magnitude lower.", "collisions_per_site_and_s_at_10_Pa": [5400.0, 4900.0, 4500.0], "log10_chance_per_collision_if_the_way_in_is_free": {"rev-vdW-DF2": [-1.7, -1.8, -1.8], "r²SCAN+rVV10": [-0.1, -0.2, -0.4], "optB88-vdW": [-0.6, -0.8, -0.9], "RPBE": [-18.5, -15.6, -13.6], "range": [18.4, 15.4, 13.2], "range_without_RPBE": [1.6, 1.6, 1.4]}}}, "in_rev-vdW-DF2": {"apart": {"Rh(C2H4)2(Cp)*": "C to 1 Rh (×5)"}, "along_the_path": {"before": {"eV_against_the_top_on_the_structures_mesh": -0.98, "parting_Rh1–C2_Å": 2.14, "bonded": "C to 1 Rh (×4)"}, "top": {"eV_against_the_top_on_the_structures_mesh": 0.0, "parting_Rh1–C2_Å": 3.37, "bonded": "C to 1 Rh (×4)"}, "after": {"eV_against_the_top_on_the_structures_mesh": -0.04, "parting_Rh1–C2_Å": 4.31, "bonded": "C to 1 Rh (×4)"}}, "at_the_top": {"bonds_to_the_slab_Å": {"C14–Rh(s)": [2.12], "C16–Rh(s)": [2.3], "C18–Rh(s)": [2.25], "C22–Rh(s)": [2.18]}, "own_bonds_Å": {"C2–C5": 1.33, "Rh1–C8": 2.09, "Rh1–C11": 2.1, "C8–C11": 1.42, "Rh1–C14": 2.46, "Rh1–C16": 2.27, "C14–C16": 1.49, "Rh1–C18": 2.26, "C16–C18": 1.46, "Rh1–C20": 2.07, "C18–C20": 1.47, "Rh1–C22": 2.5, "C14–C22": 1.5, "C20–C22": 1.48}, "bader_charge_e": -0.12, "bader_charges_e": {"Rh1": 0.33, "C2": -0.06, "C5": -0.06, "C8": -0.1, "C11": -0.12, "C14": -0.12, "C16": -0.17, "C18": -0.13, "C20": -0.06, "C22": -0.1}, "work_function_eV": {"the_layer_alone": 4.38, "with_it": 4.1}, "wavenumbers_cm-1": "32i 25 36 41 53 66 73 79 91 100 109 126 150 165 179 287 349 396 426 460 470 538 629 699 739 752 772 786 811 825 848 855 857 899 902 917 925 931 944 975 988 999 1032 1179 1183 1193 1203 1206 1246 1296 1306 1331 1411 1422 1474 1619 2970 2986 2986 2996 3033 3054 3057 3058 3081 3086 3098 3108 3119", "to_the_nearest_spectators_Å": ["H21–H(l) 2.10", "H6–H(l) 2.63"]}}, "notes": ["In RPBE the reactant lies above the free molecule at this structure, so barriers and rates from that state mean little there."], "doubts": ["The barrier to getting through the layer from the gas has no estimate here, and may be what limits this step."], "run_times": ["a search for a fragment's layers with the learned potential PET-MAD (160 atoms): 1,438 s on 16 vCPUs (AMD EPYC).", "anneals by molecular dynamics, and relaxations with a learned potential, and not DFT (120 atoms): 133 s on one shared H100.", "relaxations with a learned potential, and not DFT (120 atoms): 1 s on one shared H100.", "rev-vdW-DF2 relaxation of a slab in our DFT code, 4 runs (120 atoms): 124 to 197 s each on 16 vCPUs (AMD EPYC).", "rev-vdW-DF2 single point on a slab in our DFT code, with a search for lower electronic states, 4 runs (120 to 143 atoms): 122 to 3,857 s each on 16 vCPUs (AMD EPYC, Intel Xeon).", "a search for a fragment's poses with the learned potential PET-MAD (123 atoms): 1,338 s on 16 vCPUs (AMD EPYC).", "a search for a step's saddles with the learned potential PET-MAD, 2 runs (123 to 143 atoms): 3,132 to 4,425 s each on 16 vCPUs (AMD EPYC).", "a search for a fragment's poses among spectators with the learned potential PET-MAD (143 atoms): 449 s on 16 vCPUs (AMD EPYC).", "rev-vdW-DF2 search for a saddle and its ends in our DFT code, with the learned potential PET-MAD choosing the steps, 2 runs (143 atoms): 8,235 to 12,044 s each on 16 vCPUs (AMD EPYC).", "r²SCAN+rVV10 single point on a slab in our DFT code, with a search for lower electronic states, 2 runs (120 to 143 atoms): 479 to 918 s each on 16 vCPUs (AMD EPYC, Intel Xeon).", "optB88-vdW single point on a slab in our DFT code, with a search for lower electronic states, 2 runs (120 to 143 atoms): 272 to 339 s each on 16 vCPUs (Intel Xeon).", "RPBE single point on a slab in our DFT code, with a search for lower electronic states, 2 runs (120 to 143 atoms): 100 to 148 s each on 16 vCPUs (AMD EPYC).", "rev-vdW-DF2 relaxation of a held top in our DFT code, with the learned potential PET-MAD choosing the steps (143 atoms): 238 s on 16 vCPUs (Intel Xeon).", "rev-vdW-DF2 force constants of an adsorbate by finite differences in our DFT code, 4 runs (143 atoms): 1,758 to 6,073 s each on 16 vCPUs (AMD EPYC, Intel Xeon)."]}